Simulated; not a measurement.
{"formula": "CdBeS2", "space_group": "P-4m2", "property": "phonon spectrum", "method": {"name": "harmonic phonons by finite displacements in r²SCAN", "program": "The DFT code for the forces and phonopy 4.13 for the interpolation, with our own scripts for the force constants and sums", "known_error": "In our tests of r²SCAN on insulators without moments, the highest optical frequency at Γ, without any longitudinal shift, was typically 1.3% from the measured one (91 crystals) and the entropy at 298 K 1.2% (62), with nine in ten within about 6 and 4%, but one soft polar mode was 30% too low."}, "notes": ["The force constants are from frozen waves at 10 distinct wavevectors, on a superlattice that is at least 14 Å across.", "The LO–TO splitting is from Born charges and ε∞ found by perturbation theory with r²SCAN.", "The optical frequencies at Γ are without the shift of the longitudinal modes.", "The sums over the modes are given whether or not the crystal survives to each temperature, and leave out anharmonicity and thermal expansion.", "An instability between the calculated wavevectors could be missed, as could a weak one to a uniform strain.", "The Debye temperature is that of a Debye spectrum with the same mean frequency, and can lie far from the usual one, which rests on the sound waves.", "The dispersion's lines are in the reciprocal axes of the conventional cell, and run from Γ up to the wave that doubles the primitive cell. A point with * is interpolated, which is least sure for the lowest branches, and can make a real mode imaginary. At ζ = 0 the longitudinal modes have their shift for that direction.", "The remaining notes are on the crystal's structure and ground state.", "The gap in r²SCAN is typically 20 to 30% too narrow, by our tests."], "values": {"has_imaginary_modes": false, "highest_frequency_cm-1": 580, "optical_frequencies_at_gamma_cm-1": [113, 113, 249, 279, 279, 336, 427, 427, 535], "highest_longitudinal_frequency_at_gamma_cm-1": 580, "frequencies_at_zone_boundary_cm-1": {"Z": [51, 51, 123, 131, 131, 227, 272, 272, 352, 425, 425, 579], "R": [53, 68, 80, 127, 231, 267, 283, 329, 338, 438, 468, 495], "X": [58, 102, 103, 136, 251, 268, 268, 316, 346, 434, 470, 478], "M": [70, 85, 85, 224, 293, 293, 308, 318, 334, 373, 485, 485], "A": [87, 99, 99, 247, 294, 296, 296, 296, 354, 375, 468, 468]}, "dispersion_cm-1": {"(ζ, 0, 0)": {"ζ = 0": [0, 0, 0, 113, 122, 249, 279, 286, 336, 427, 514, 535], "ζ = 1/8*": [25, 37, 56, 115, 145, 246, 277, 296, 335, 428, 506, 529], "ζ = 1/4*": [44, 71, 85, 123, 197, 247, 274, 310, 336, 431, 487, 514], "ζ = 3/8*": [55, 94, 99, 132, 239, 258, 270, 314, 343, 433, 472, 492], "ζ = 1/2": [58, 102, 103, 136, 251, 268, 268, 316, 346, 434, 470, 478]}, "(ζ, ζ, 0)": {"ζ = 0": [0, 0, 0, 113, 122, 249, 279, 286, 336, 427, 514, 535], "ζ = 1/8*": [38, 48, 68, 143, 148, 243, 292, 292, 334, 427, 512, 513], "ζ = 1/4": [64, 80, 90, 194, 215, 250, 303, 311, 329, 416, 474, 505], "ζ = 3/8*": [73, 85, 89, 218, 275, 278, 303, 319, 331, 385, 476, 494], "ζ = 1/2": [70, 85, 85, 224, 293, 293, 308, 318, 334, 373, 485, 485]}, "(0, 0, ζ)": {"ζ = 0": [0, 0, 0, 113, 113, 278, 279, 279, 336, 427, 427, 580], "ζ = 1/8*": [19, 19, 41, 115, 115, 271, 278, 278, 339, 427, 427, 580], "ζ = 1/4*": [36, 36, 79, 122, 122, 254, 276, 276, 346, 426, 426, 580], "ζ = 3/8*": [47, 47, 110, 128, 128, 236, 273, 273, 350, 426, 426, 579], "ζ = 1/2": [51, 51, 123, 131, 131, 227, 272, 272, 352, 425, 425, 579]}}, "density_of_states": {"bin_width_cm-1": 40, "percent_of_modes": [1, 12, 12, 5, 3, 6, 12, 14, 9, 2, 7, 8, 7, 2, 0]}, "mean_frequency_cm-1": 268, "mean_frequency_by_element_cm-1": {"Cd": 107, "Be": 430, "S": 267}, "debye_temperature_of_the_mean_frequency_K": 513, "widest_gap_cm-1": 19, "branch_groups": [{"branches": 9, "range_cm-1": [0, 354], "kinetic_energy_percent": {"S": 63, "Cd": 33}}, {"branches": 3, "range_cm-1": [373, 580], "kinetic_energy_percent": {"Be": 87, "S": 12}}], "zero_point_energy_meV_per_atom": 49.8, "vibrational_free_energy_meV_per_atom": {"50 K": 49, "100 K": 46, "200 K": 33, "298 K": 11, "600 K": -97, "1000 K": -298}, "vibrational_entropy_J_per_K_mol_atoms": {"50 K": 2.9, "100 K": 8.0, "200 K": 17.9, "298 K": 25.7, "600 K": 41.7, "1000 K": 54.1}, "isochoric_heat_capacity_J_per_K_mol_atoms": {"50 K": 5.0, "100 K": 10.4, "200 K": 18.0, "298 K": 21.2, "600 K": 23.9, "1000 K": 24.6}, "isochoric_specific_heat_at_298_K_J_per_g_K": 0.457, "mean_on_site_force_constant_N_per_m": {"Cd": 114, "Be": 103, "S": 150}, "rms_displacement_along_one_axis_at_298_K_Å": {"Cd": 0.108, "Be": 0.103, "S": 0.091}, "rms_displacement_along_one_axis_at_0_K_Å": {"Cd": 0.043, "Be": 0.071, "S": 0.05}, "rms_displacement_by_axis_at_298_K_Å": {"Cd": {"c": 0.098, "perpendicular to c": 0.113}, "Be": {"c": 0.1, "perpendicular to c": 0.104}, "S": {"c": 0.089, "perpendicular to c": 0.092}}}, "structure": {"cell": {"a": 3.709, "c": 5.618}, "sites": [["Cd", "1a", 0, 0, 0], ["Be", "1c", 0.5, 0.5, 0.5], ["S", "2g", 0, 0.5, 0.3013]], "relaxed_in": "r²SCAN", "starting_structure": "a calculated one from the Open Quantum Materials Database"}, "ground_state": {"method": "r²SCAN", "program": "dft", "energy_above_hull_meV_per_atom": 95, "magnetic_order": "none"}, "notes_on_the_results": {"notes": ["The zone's boundary is listed only where a wave doubles the cell. The softest mode there has 81% of its kinetic energy on Cd and 17% on S, and moves the atoms mostly perpendicular to c. Cd moves furthest."]}, "run_times": {"this_property": ["r²SCAN single point, 23 runs: from 10 s (4 atoms, 256 k-points) to 27 s (8 atoms, 128 k-points) on 4 vCPUs (Intel Xeon), summing to 7.9 min.", "r²SCAN single point, 21 runs (16 atoms, 64 k-points): 9 to 30 s each on 16 vCPUs, summing to 4.7 min.", "r²SCAN DFPT permittivity and Born charges with their ground state (4 atoms, 192 k-points, further k-points of its own for the field's response): 22 s on 4 vCPUs (Intel Xeon).", "phonopy, phonon spectrum and thermal properties from given force constants (4 atoms): 2 s on 4 vCPUs (AMD EPYC).", "phonopy, phonon density of states from given force constants (4 atoms): 2 s on 4 vCPUs (AMD EPYC).", "phonopy, phonon dispersion from given force constants (4 atoms): 2 s on 4 vCPUs (AMD EPYC).", "Together these used 1.8 vCPU-hours."]}}